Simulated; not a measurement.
{"formula": "MnIn2Ti2S6", "space_group": "C2/m", "property": "effective masses", "method": {"name": "HSE06 without spin–orbit coupling or phonons, as the bare bands' conductivity masses, averaged over each edge's carriers at 300 K", "program": "dft"}, "notes": ["Spin–orbit coupling on its heavy atoms can change the masses markedly.", "HSE06 can hold up moments and open a false gap in a compound that is really a metal, as many with one d electron or a mixed valence are.", "Coordinates of k are in the reciprocal axes of the conventional cell.", "The remaining notes are on the crystal's structure and ground state.", "r²SCAN can give a metal moments that are too large, or that the real one lacks, and can choose the wrong order."], "caution": "Some of these results are doubtful; see the notes after them.", "structure": {"cell": {"a": 6.159, "b": 10.711, "c": 7.454, "beta": 105.29}, "sites": [["Mn", "2a", 0, 0, 0], ["In", "4h", 0, 0.1624, 0.5], ["Ti", "4g", 0, 0.3332, 0], ["S", "4i", 0.2831, 0, 0.809], ["S", "8j", 0.2349, 0.1745, 0.1947]], "relaxed_in": "r²SCAN", "starting_structure": "a calculated one from the Alexandria database"}, "values": {"electron_mass_mₑ": 0.86, "electron_mass_in_the_lightest_direction_mₑ": 0.64, "electron_mass_in_the_heaviest_direction_mₑ": 1.2, "electron_density_of_states_mass_mₑ": 0.97, "effective_density_of_conduction_states_at_300_K_per_cm3": 2.4e+19, "hole_mass_mₑ": 0.27, "hole_mass_in_the_lightest_direction_mₑ": 0.12, "hole_mass_in_the_heaviest_direction_mₑ": 1.6, "hole_density_of_states_mass_mₑ": 0.39, "effective_density_of_valence_states_at_300_K_per_cm3": 6.1e+18}, "ground_state": {"method": "r²SCAN", "program": "dft", "energy_above_hull_meV_per_atom": 100, "magnetic_order": "ferromagnetic", "kind_of_order_is_decided_in_this_method": false}, "notes_on_the_results": {"notes": ["Electrons at 300 K, from the DFT code's levels in HSE06, without spin–orbit coupling, which isn't set up here for magnets. The sums are on a k-mesh of 9,216 points, which is filled where there are carriers. HSE06's levels were found at 1,704 distinct points, and give a gap of 0.17 eV. Of the electrons, 44% lie in one valley at the zone-boundary point k = (0, 1, 0.5) and 56% in two valleys near k = (0.59, 0, −0.28), 0.05 eV further from the gap.", "Over all their valleys, the conductivity mass is 0.64 mₑ at 7° from the normal to the bc plane, 0.93 along b and 1.17 at 7° from c, with a harmonic mean of 0.86. The density-of-states mass is 0.97 mₑ, and so the complexity factor is 1.2, which is that mass over the conductivity mass's harmonic mean in all three directions, both unrounded, to the power 3/2. Among the calculated states within 0.1 eV of the edge and the valleys within 0.2 eV, the next band of its spin lies at least 0.12 eV higher at the same wavevector.", "HSE06 can misplace one valley against another by 0.1 eV. The assured values, the least that are left with any one moved that far, though none beyond 0.2 eV is moved towards the edge, are 0.57 mₑ for the density-of-states mass and 0.7 for the complexity factor. With such a move either way, of the farther valleys too, or with none, the conductivity mass is estimated at 0.49 to 0.64 mₑ in whichever direction is then lightest, and 1.17 to 2.53 in the heaviest.", "The electrons' edge is of the minority spin. The density-of-states mass is that of one band with both spins which would hold as many carriers. The masses are averaged over any magnetic domains, with the moments held in their order, which a real crystal may have lost at 300 K.", "Holes at 300 K, from the DFT code's levels in HSE06, without spin–orbit coupling, which isn't set up here for magnets. The sums are on a k-mesh of 12,288 points, which is filled where there are carriers. HSE06's levels were found at 179 distinct points, and give a gap of 0.17 eV. The holes lie in one valley at the zone-boundary point k = (0, 0, 0.5).", "Over all their valleys, the conductivity mass is 0.12 mₑ at 3° from the normal to the ab plane, 0.42 at 3° from a and 1.61 along b, with a harmonic mean of 0.27. The density-of-states mass is 0.39 mₑ, and so the complexity factor is 1.7, which is that mass over the conductivity mass's harmonic mean in all three directions, both unrounded, to the power 3/2. Among the calculated states within 0.1 eV of the edge, the next band of its spin lies at least 0.72 eV lower at the same wavevector.", "The holes' edge is of the minority spin. The density-of-states mass is that of one band with both spins which would hold as many carriers. The masses are averaged over any magnetic domains, with the moments held in their order, which a real crystal may have lost at 300 K.", "The remaining notes are on the crystal's structure and ground state.", "The magnetic order is undecided, since the lowest states are too close to rank with confidence.", "The ground state's bands, in r²SCAN, touch or overlap only slightly, and that functional can close a real gap."], "on_the_method": {"known_error": "We have no test on magnets or on so narrow a gap, and in our tests on 15 crystals without moments and with gaps over 1 eV, HSE06's electron masses were typically 10% from the measured ones, while holes' are less sure."}}, "run_times": {"this_property": ["HSE06 single point with band energies, 146 runs (11 atoms, 80 k-points, spin-polarised): from 4.9 min (bands at 10 k-points) to 20 min (bands at 14 k-points) on 16 vCPUs, summing to 24 h.", "PBEsol+U single point, 2 runs (11 atoms, 12 k-points, spin-polarised): 9 to 13 s each on 4 vCPUs.", "PBEsol+U search for the lowest filling of the orbitals (11 atoms, 12 k-points, spin-polarised, light settings): 9 s on 4 vCPUs (AMD EPYC).", "Together these used 384 vCPU-hours."]}}